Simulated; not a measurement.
{"subject": "A step of wet etching: the B–O bond of B(OH)₂–OSi(OH)₃, attacked in water by water, helped by NH₄⁺, with 3 further water molecules", "context": "The cluster is a free molecule that stands for one site of borosilicate glass, with no lattice to hold it. The etchant is met in ammonium salts. Clusters and etchants are crossed systematically, so this needn't be a workable etch, and one step's rate isn't a film's etch rate.", "cluster_smiles": "O[Si](O)(O)[O:2][B:1](O)O", "etchant_smiles": "[OH2:3].[NH4+]", "numbered_atoms": "1 is the centre, 2 leaves it, and 3 or an atom like it attacks. Protons on N, O, S and halogens are free to move, so the names are of the starting forms.", "total_charge": 1, "method": {"search": "A learned potential (OrbMol-v2), with a correction for the solvent that we fitted to DFT, searched at random for the complexes, intermediates and saddles, with protons passing directly or by way of the other molecules. It kept only paths on which the named etchant breaks the named bond, though a water may bind the centre too, and which leave the cluster's other bonds whole. So an attack by another of the molecules, on another bond or on a capping group may be faster. Most of that search ran on a quicker network that we taught to copy the potential, which then refined the lowest. All structures are closed shells, so no path by way of radicals, or of the solid's own electrons and holes, was searched.", "structures_and_vibrations": "B3LYP-D4 in PySCF, in a C-PCM continuum of water with SMD's radii (but at least 2 Å for metals), then converged the lowest candidates, followed each saddle downhill to both its ends by relaxations in short steps, and gave the vibrations, by differences of its forces. Its basis is def2-SVP on H to F, and def2-TZVP on heavier atoms without the main groups' f functions, with diffuse functions on N, chalcogens and halogens. Every structure, vibration and energy here is from DFT or beyond. ", "energies": "Final energies are single points by PySCF, in the def2-TZVPD basis with density fitting, in SMD's continuum of water at 25 °C, with SMD18's radii for Br and I and at least 2 Å for each metal. Elements past Kr have def2's scalar-relativistic core potentials, and there is no other relativity, no spin–orbit coupling and no counterpoise correction. The second continuum is C-PCM, with 1.2 times the van der Waals radii (1.32 Å for H, and at least 2.4 Å for metals) and no surface tensions. The values in a vacuum are on the same structures. There most ions with two or more negative charges don't bind their last electrons, which only the basis holds in. CCSD(T) is a composite estimate of its basis limit in a vacuum, with ωB97M-V's solvation energy added: Hartree–Fock in quadruple zeta, MP2's correlation extrapolated from triple and quadruple zeta (both by PySCF), and Psi4's DLPNO-CCSD(T) less its local MP2 in triple zeta, with its normal cut-offs, but for a tight one on pairs and looser ones on triples. The bases are jun-cc-pV(n+d)Z for H, B to F and Al to Cl, cc-pwCVnZ for the d block, and aug-cc-pwCVnZ less its highest diffuse shell for the heavier p block, with core potentials from Cu on. The d block's outer cores and the heavier p block's d shells are correlated, and other cores are frozen. On 14 small reactions of ours, the local approximation was 0.014 eV (0.6% of their mean size) from canonical CCSD(T) on average, and at most 0.04 eV (3%), and bound every complex a little too weakly.", "charges_and_bond_orders": "Charges, Wiberg's bond orders (both in intrinsic atomic orbitals) and frontier levels are ωB97M-V's in SMD. Atoms are numbered by their lines in that point's own structure, and angles are in degrees.", "free_energies": "A free energy adds to each method's energy the zero-point and thermal terms of a rigid rotor and harmonic oscillator, with Grimme's free-rotor entropy for soft modes, at 1 mol/L. Each state is the lowest arrangement that was found for it, with no symmetry number or entropy of conformers, so values are for one bond. Changes of conformer and of hydrogen bonds, the moves of protons away from an intermediate's centre or within the reactants' and products' complexes, and a metal's uptake of water are all taken to be fast.", "barriers_and_rates": "The barrier is the largest rise in free energy along the path, from the separate reactants, their complex, or any intermediate that is reached before that rise's top. B3LYP-D4, with estimated thermal terms, judges which minima off the path are so reached. But where such a minimum seemed deep enough to raise the barrier, and its way in lay within about 30 kJ/mol of that top, ωB97M-V at 25 °C settles it for all methods. Every method's barrier is along the path that is lowest by ωB97M-V, which needn't be its own lowest. Rates are Eyring's, with no tunnelling or recrossing. The continuum is that of pure water at 25 °C at every temperature, which is a rough stand-in for a hot or concentrated bath, and its own entropy is counted in the energy. Bringing molecules together costs a gas's entropy here, so a barrier from the separate reactants probably grows too fast with temperature, by roughly 15 kJ/mol in 100 K, and these rates give no reliable activation energy."}, "known_errors": "These calculations missed their check against measurements, in every method. On 31 measured rates of molecules in water, ωB97M-V's barriers are 13 kJ/mol (17%) off on average, which is over a hundredfold in rate. It orders 49 of 53 clearly different pairs of molecules' rates rightly, but its differences are about as far off as the measured ones are large. Against 19 etch rates of Si, Ge and their compounds, each taken as one site's barrier, it's 27 kJ/mol (30%) off, and orders only 16 of 21 clear pairs rightly, so it doesn't predict selectivities. Its 22 activation energies are 30 kJ/mol (51%) too low on average. No molecule tested an oxidation, fluoride's attack on Si, or any bond of Si or Ge but Si–O, and nothing tested HfO₂, ZrO₂, a low-k film or any III–V compound but AlN. For four reactions of fluoroborates, ωB97M-V's barriers are 16 kJ/mol (17%) off on average. Water's own path also runs in such a bath, so a barrier above water's doesn't mean that this etchant slows the step. In our own tests, three new searches in place of the one, with an earlier and less thorough way of following them up, moved 102 barriers by 4 kJ/mol (6%) on average, 13 of them by over 10, and by at most 26. Converging and vibrating the structures again in a triple-zeta basis on every atom moved 21 smaller cases' barriers by 1.2 kJ/mol (1.4%) on average, and by at most 4. The forces leave out the grid's response. Adding it, on a finer grid, moved 34 structures' free energies by 0.3 kJ/mol on average (0.4% of a typical barrier), and by at most 3.", "separate_reactants": {"about": "The zero of every level is the cluster alone at 1 mol/L, and the etchant together with its waters at 1 mol/L, each in the continuum. The etchant's waters are arranged as in a further search, for forms with fewer hydrogen bonds, whose softer vibrations lower the free energy. ", "cluster": {"centre": "B2", "centre's_charge": 0.99, "centre's_neighbours": [{"atoms": "B2–O4", "group": "O(Si), which leaves", "length_ang": 1.375, "bond_order": 0.94, "charge": -0.89, "hydrogen_bonds_accepted": 0}, {"atoms": "B2–O1", "group": "OH", "length_ang": 1.367, "bond_order": 1.01, "charge": -0.75, "hydrogen_bonds_accepted": 0, "angle_from_the_leaving_atom": 121}, {"atoms": "B2–O3", "group": "OH", "length_ang": 1.369, "bond_order": 1.0, "charge": -0.75, "hydrogen_bonds_accepted": 0, "angle_from_the_leaving_atom": 119}], "highest_filled_eV": -11.565, "lowest_empty_eV": 0.49}, "etchant_with_its_waters": {"molecules": "NH₄⁺ + 4 H₂O", "highest_filled_eV": -11.827, "imaginary_modes_counted_as_real_per_cm": ["42i", "26i", "24i"]}}, "mechanism": "associative: the centre takes a new group, and the bond breaks afterwards", "lowest_path_found": [{"point": "the reactants' complex", "molecules": "BSiH₅O₆ + NH₄⁺ + 4 H₂O", "free_energy_at_25_C_kJ_per_mol": {"ωB97M-V": 28.4, "PBE0-D3(BJ)": 16.8, "r²SCAN-D4": 13.2, "LC-ωPBE-D3(BJ)": 30.7, "ωB97M-V in C-PCM": 29.0}, "energy_without_thermal_terms_by_ωB97M-V_kJ_per_mol": -68.6, "centre": "B6", "centre's_charge": 0.97, "centre's_neighbours": [{"atoms": "B6–O5", "group": "O(Si), which leaves", "length_ang": 1.378, "bond_order": 0.93, "charge": -0.88, "hydrogen_bonds_accepted": 0}, {"atoms": "B6–O7", "group": "OH", "length_ang": 1.362, "bond_order": 1.03, "charge": -0.76, "hydrogen_bonds_accepted": 0, "angle_from_the_leaving_atom": 124}, {"atoms": "B6–O8", "group": "OH", "length_ang": 1.373, "bond_order": 1.0, "charge": -0.74, "hydrogen_bonds_accepted": 0, "angle_from_the_leaving_atom": 119}]}, {"point": "saddle 1", "what": "Between the two ends of its descents, B6–O12 forms.", "unstable_mode_per_cm": "228i", "that_mode_mostly_changes": ["B6–O12"], "free_energy_at_25_C_kJ_per_mol": {"ωB97M-V": 54.3, "PBE0-D3(BJ)": 50.6, "r²SCAN-D4": 43.3, "LC-ωPBE-D3(BJ)": 59.9, "ωB97M-V in C-PCM": 52.5}, "energy_without_thermal_terms_by_ωB97M-V_kJ_per_mol": -42.0, "centre": "B6", "centre's_charge": 0.93, "centre's_neighbours": [{"atoms": "B6–O5", "group": "O(Si), which leaves", "length_ang": 1.395, "bond_order": 0.9, "charge": -0.88, "hydrogen_bonds_accepted": 0}, {"atoms": "B6–O7", "group": "OH", "length_ang": 1.394, "bond_order": 0.94, "charge": -0.77, "hydrogen_bonds_accepted": 0, "angle_from_the_leaving_atom": 118}, {"atoms": "B6–O8", "group": "OH", "length_ang": 1.404, "bond_order": 0.9, "charge": -0.74, "hydrogen_bonds_accepted": 1, "angle_from_the_leaving_atom": 117}, {"atoms": "B6–O12", "group": "OH₂", "length_ang": 2.011, "bond_order": 0.27, "charge": -0.71, "hydrogen_bonds_accepted": 0, "angle_from_the_leaving_atom": 101}]}, {"point": "intermediate 1", "what": "an adduct", "molecules": "BSiH₇O₇ + NH₄⁺ + 3 H₂O", "free_energy_at_25_C_kJ_per_mol": {"ωB97M-V": 49.9, "PBE0-D3(BJ)": 42.0, "r²SCAN-D4": 34.4, "LC-ωPBE-D3(BJ)": 49.4, "ωB97M-V in C-PCM": 50.3}, "energy_without_thermal_terms_by_ωB97M-V_kJ_per_mol": -54.0, "centre": "B6", "centre's_charge": 0.89, "centre's_neighbours": [{"atoms": "B6–O5", "group": "O(Si), which leaves", "length_ang": 1.445, "bond_order": 0.8, "charge": -0.9, "hydrogen_bonds_accepted": 0}, {"atoms": "B6–O7", "group": "OH₂", "length_ang": 1.566, "bond_order": 0.59, "charge": -0.62, "hydrogen_bonds_accepted": 0, "angle_from_the_leaving_atom": 109}, {"atoms": "B6–O8", "group": "OH", "length_ang": 1.455, "bond_order": 0.82, "charge": -0.76, "hydrogen_bonds_accepted": 1, "angle_from_the_leaving_atom": 115}, {"atoms": "B6–O9", "group": "OH", "length_ang": 1.449, "bond_order": 0.83, "charge": -0.76, "hydrogen_bonds_accepted": 1, "angle_from_the_leaving_atom": 107}]}, {"point": "saddle 2", "what": "Between the two ends of its descents, H30 moves from O12 to O13.", "unstable_mode_per_cm": "476i", "that_mode_mostly_changes": ["O12–H30", "O13–H30"], "free_energy_at_25_C_kJ_per_mol": {"ωB97M-V": 56.0, "PBE0-D3(BJ)": 45.0, "r²SCAN-D4": 36.4, "LC-ωPBE-D3(BJ)": 54.0, "ωB97M-V in C-PCM": 59.0}, "energy_without_thermal_terms_by_ωB97M-V_kJ_per_mol": -40.1, "note": "By ωB97M-V, with the thermal terms, it lies under a neighbouring minimum, and so is no barrier from that side.", "centre": "B6", "centre's_charge": 0.89, "centre's_neighbours": [{"atoms": "B6–O5", "group": "O(Si), which leaves", "length_ang": 1.479, "bond_order": 0.74, "charge": -0.9, "hydrogen_bonds_accepted": 1}, {"atoms": "B6–O7", "group": "OH", "length_ang": 1.458, "bond_order": 0.82, "charge": -0.78, "hydrogen_bonds_accepted": 1, "angle_from_the_leaving_atom": 108}, {"atoms": "B6–O8", "group": "OH", "length_ang": 1.459, "bond_order": 0.81, "charge": -0.76, "hydrogen_bonds_accepted": 1, "angle_from_the_leaving_atom": 111}, {"atoms": "B6–O12", "group": "OH", "length_ang": 1.518, "bond_order": 0.66, "charge": -0.68, "hydrogen_bonds_accepted": 1, "angle_from_the_leaving_atom": 106}], "other_changing_bonds": [{"atoms": "O12–H30", "length_ang": 1.245, "bond_order": 0.38}, {"atoms": "O13–H30", "length_ang": 1.175, "bond_order": 0.45}]}, {"point": "intermediate 2", "what": "an adduct", "molecules": "BSiH₆O₇⁻ + NH₄⁺ + H₃O⁺ + 2 H₂O", "free_energy_at_25_C_kJ_per_mol": {"ωB97M-V": 63.8, "PBE0-D3(BJ)": 52.7, "r²SCAN-D4": 44.7, "LC-ωPBE-D3(BJ)": 61.6, "ωB97M-V in C-PCM": 69.0}, "energy_without_thermal_terms_by_ωB97M-V_kJ_per_mol": -39.7, "centre": "B6", "centre's_charge": 0.88, "centre's_neighbours": [{"atoms": "B6–O5", "group": "O(Si), which leaves", "length_ang": 1.498, "bond_order": 0.71, "charge": -0.91, "hydrogen_bonds_accepted": 1}, {"atoms": "B6–O7", "group": "OH", "length_ang": 1.465, "bond_order": 0.81, "charge": -0.78, "hydrogen_bonds_accepted": 1, "angle_from_the_leaving_atom": 106}, {"atoms": "B6–O8", "group": "OH", "length_ang": 1.462, "bond_order": 0.8, "charge": -0.76, "hydrogen_bonds_accepted": 1, "angle_from_the_leaving_atom": 110}, {"atoms": "B6–O12", "group": "OH", "length_ang": 1.493, "bond_order": 0.72, "charge": -0.72, "hydrogen_bonds_accepted": 1, "angle_from_the_leaving_atom": 111}]}, {"point": "saddle 3", "what": "Between the two ends of its descents, B6–O5 breaks and H27 moves from O12 to O5.", "unstable_mode_per_cm": "606i", "that_mode_mostly_changes": ["O5–H27", "O12–H27"], "free_energy_at_25_C_kJ_per_mol": {"ωB97M-V": 74.3, "PBE0-D3(BJ)": 61.9, "r²SCAN-D4": 53.9, "LC-ωPBE-D3(BJ)": 70.5, "ωB97M-V in C-PCM": 75.8}, "energy_without_thermal_terms_by_ωB97M-V_kJ_per_mol": -15.6, "centre": "B6", "centre's_charge": 0.89, "centre's_neighbours": [{"atoms": "B6–O5", "group": "O(Si), which leaves", "length_ang": 1.617, "bond_order": 0.55, "charge": -0.85, "hydrogen_bonds_accepted": 1}, {"atoms": "B6–O7", "group": "OH", "length_ang": 1.444, "bond_order": 0.82, "charge": -0.76, "hydrogen_bonds_accepted": 1, "angle_from_the_leaving_atom": 108}, {"atoms": "B6–O8", "group": "OH", "length_ang": 1.452, "bond_order": 0.83, "charge": -0.77, "hydrogen_bonds_accepted": 1, "angle_from_the_leaving_atom": 107}, {"atoms": "B6–O9", "group": "OH", "length_ang": 1.44, "bond_order": 0.84, "charge": -0.75, "hydrogen_bonds_accepted": 1, "angle_from_the_leaving_atom": 106}], "other_changing_bonds": [{"atoms": "O5–H27", "length_ang": 1.216, "bond_order": 0.4}, {"atoms": "O12–H27", "length_ang": 1.2, "bond_order": 0.42}]}, {"point": "the products' complex", "molecules": "SiH₄O₄ + BH₃O₃ + NH₄⁺ + 3 H₂O", "free_energy_at_25_C_kJ_per_mol": {"ωB97M-V": 28.9, "PBE0-D3(BJ)": 18.8, "r²SCAN-D4": 15.3, "LC-ωPBE-D3(BJ)": 32.8, "ωB97M-V in C-PCM": 31.6}, "energy_without_thermal_terms_by_ωB97M-V_kJ_per_mol": -72.3, "centre": "B6", "centre's_charge": 0.99, "centre's_neighbours": [{"atoms": "B6–O5", "group": "OH(Si), which leaves", "length_ang": 3.542, "bond_order": 0, "charge": -0.91, "hydrogen_bonds_accepted": 1}, {"atoms": "B6–O7", "group": "OH", "length_ang": 1.369, "bond_order": 1.01, "charge": -0.75, "hydrogen_bonds_accepted": 0}, {"atoms": "B6–O8", "group": "OH", "length_ang": 1.358, "bond_order": 1.04, "charge": -0.76, "hydrogen_bonds_accepted": 0}, {"atoms": "B6–O13", "group": "OH", "length_ang": 1.389, "bond_order": 0.92, "charge": -0.72, "hydrogen_bonds_accepted": 2}]}], "barrier": {"at_25_C_kJ_per_mol": {"ωB97M-V": 74.3, "PBE0-D3(BJ)": 61.9, "r²SCAN-D4": 53.9, "LC-ωPBE-D3(BJ)": 70.5, "ωB97M-V in C-PCM": 75.8}, "range_over_the_methods_kJ_per_mol": 21.9, "that_range_as_percent_of_ωB97M-V's_barrier": 29, "by_ωB97M-V_it_runs": "from the separate reactants to saddle 3", "its_parts_by_ωB97M-V_kJ_per_mol": {"energy_in_a_vacuum": -29.1, "the_continuum": 13.5, "zero_point_energy": 13.9, "thermal_enthalpy": -16.3, "minus_T_times_entropy": 92.4}, "the_same_rise_by_the_structures'_B3LYP-D4_kJ_per_mol": 61.9}, "rates": [{"celsius": 25, "barrier_by_ωB97M-V_kJ_per_mol": 74.3, "log10_of_the_rate_per_second_with_1_mol_per_L_of_etchant": {"ωB97M-V": -0.2, "PBE0-D3(BJ)": 1.9, "r²SCAN-D4": 3.4, "LC-ωPBE-D3(BJ)": 0.4, "ωB97M-V in C-PCM": -0.5}, "log10_of_the_dilute_rate_constant_from_the_separate_reactants_by_ωB97M-V_L_per_mol_s": -0.2}, {"celsius": 80, "barrier_by_ωB97M-V_kJ_per_mol": 90.0, "log10_of_the_rate_per_second_with_1_mol_per_L_of_etchant": {"ωB97M-V": -0.4, "PBE0-D3(BJ)": 1.4, "r²SCAN-D4": 2.6, "LC-ωPBE-D3(BJ)": 0.1, "ωB97M-V in C-PCM": -0.7}}], "another_path": {"mechanism": "associative: the centre takes a new group, and the bond breaks afterwards", "points": ["the reactants' complex", "saddle 1", "intermediate 1", {"point": "saddle 4", "what": "Between the two ends of its descents, B6–O5 breaks, H19 moves from O9 to O13, H27 moves from O8 to O9 and H29 moves from O13 to O5.", "unstable_mode_per_cm": "610i", "that_mode_mostly_changes": ["O5–H29", "O13–H29"], "free_energy_at_25_C_kJ_per_mol": {"ωB97M-V": 77.7, "PBE0-D3(BJ)": 69.0, "r²SCAN-D4": 58.5, "LC-ωPBE-D3(BJ)": 75.6, "ωB97M-V in C-PCM": 86.0}, "energy_without_thermal_terms_by_ωB97M-V_kJ_per_mol": -10.4, "centre": "B6", "centre's_charge": 0.89, "centre's_neighbours": [{"atoms": "B6–O5", "group": "O(Si), which leaves", "length_ang": 1.574, "bond_order": 0.58, "charge": -0.83, "hydrogen_bonds_accepted": 1}, {"atoms": "B6–O7", "group": "OH", "length_ang": 1.441, "bond_order": 0.85, "charge": -0.8, "hydrogen_bonds_accepted": 0, "angle_from_the_leaving_atom": 109}, {"atoms": "B6–O8", "group": "OH", "length_ang": 1.461, "bond_order": 0.8, "charge": -0.76, "hydrogen_bonds_accepted": 1, "angle_from_the_leaving_atom": 107}, {"atoms": "B6–O12", "group": "OH", "length_ang": 1.454, "bond_order": 0.8, "charge": -0.77, "hydrogen_bonds_accepted": 1, "angle_from_the_leaving_atom": 104}], "other_changing_bonds": [{"atoms": "O5–H29", "length_ang": 1.231, "bond_order": 0.38}, {"atoms": "O9–H19", "length_ang": 1.551, "bond_order": 0.18}, {"atoms": "O13–H19", "length_ang": 1.026, "bond_order": 0.65}, {"atoms": "O13–H29", "length_ang": 1.19, "bond_order": 0.44}]}, "the products' complex"], "barrier_at_25_C_kJ_per_mol": {"ωB97M-V": 77.7, "PBE0-D3(BJ)": 69.0, "r²SCAN-D4": 58.5, "LC-ωPBE-D3(BJ)": 75.6, "ωB97M-V in C-PCM": 86.0}}, "net_reaction": {"about": "That bond's reaction with the neutral reagent, between separate molecules in the continuum with no explicit water, each at 1 mol/L but for water, which is pure. Against eight measured equilibria, ωB97M-V's net reactions are 28 kJ/mol (109%) too favourable for the four in which HF replaces a borate's OH, and 6 (47%) off on average for the rest.", "smiles": "O + OB(O)O[Si](O)(O)O >> OB(O)O + O[Si](O)(O)O", "free_energy_at_25_C_kJ_per_mol": {"ωB97M-V": -10.5, "PBE0-D3(BJ)": -11.5, "r²SCAN-D4": -11.2, "LC-ωPBE-D3(BJ)": -10.7, "CCSD(T)": -9.6, "ωB97M-V in C-PCM": -9.5}, "energy_without_thermal_terms_by_ωB97M-V_kJ_per_mol": 4.2}, "other_saddles_or_held_points": {"about": "These are the structures' own B3LYP-D4 energies, with no thermal terms, above the reactants' complex. None is on the paths above.", "list": [{"between": ["the products' complex", "an adduct"], "is_a_saddle": true, "energy_kJ_per_mol": 51.5, "changing_bonds_ang": ["O–B 1.95"]}, {"between": ["intermediate 2", "an adduct"], "is_a_saddle": true, "energy_kJ_per_mol": 52.1, "changing_bonds_ang": ["O–H 1.25", "O–H 1.17"]}]}, "starts_in_the_search": 10929, "series": ["B–OSi(OH)₃, with OH or F on the centre, in which what changes is the number of F groups on the centre", "B(OH)₂ bound to a bridge, in which what changes is the group that leaves", "B(OH)₂–OSi(OH)₃ with each etchant"], "structures_ang": {"the separate cluster": ["O 2.422 1.452 0.560", "B 1.533 0.458 0.258", "O 1.956 -0.838 0.142", "O 0.203 0.745 0.060", "Si -1.135 -0.137 -0.262", "O -1.400 -1.011 1.094", "O -0.992 -1.056 -1.603", "O -2.360 0.864 -0.652", "H 2.009 2.328 0.617", "H 2.907 -0.954 0.293", "H -2.158 -1.614 1.121", "H -0.351 -1.783 -1.606", "H -2.633 1.546 -0.021"], "the reactants' complex": ["O -1.004 -2.901 1.588", "Si -0.290 -1.760 0.668", "O 0.505 -0.725 1.658", "O -1.447 -1.029 -0.218", "O 0.731 -2.433 -0.403", "B 1.503 -2.238 -1.526", "O 2.224 -1.109 -1.772", "O 1.581 -3.231 -2.472", "O -3.168 0.537 1.060", "N -0.464 0.932 -2.052", "O 0.430 2.666 -0.005", "O -0.913 1.654 2.163", "O 2.281 0.704 0.255", "H -0.498 -3.322 2.300", "H 1.249 -0.208 1.243", "H -2.145 -0.476 0.242", "H 2.240 -0.438 -1.048", "H 1.030 -3.998 -2.256", "H -0.158 1.680 -1.390", "H -3.633 1.149 0.469", "H 0.354 0.558 -2.546", "H -1.130 1.310 -2.733", "H -2.484 1.082 1.518", "H -0.906 0.169 -1.499", "H -0.088 2.470 0.814", "H 0.555 3.626 -0.034", "H -0.411 0.808 2.183", "H -0.852 2.024 3.058", "H 1.758 1.536 0.135", "H 3.149 0.962 0.599"], "saddle 1": ["O 1.553 -2.579 -0.441", "Si 0.451 -1.542 -1.055", "O 0.027 -2.027 -2.554", "O -0.966 -1.598 -0.225", "O 1.018 -0.025 -1.103", "B 1.687 0.986 -0.413", "O 1.864 2.212 -1.053", "O 2.692 0.597 0.487", "O 2.226 -1.591 2.020", "N -3.082 0.038 -1.105", "O -1.847 2.539 -0.570", "O 0.281 1.536 0.915", "O -0.375 -0.805 2.286", "H 1.893 -2.380 0.464", "H 0.675 -1.969 -3.271", "H -0.896 -1.382 0.740", "H 1.214 2.355 -1.756", "H 3.193 1.350 0.833", "H -2.715 1.003 -0.954", "H 2.542 -0.748 1.611", "H -2.357 -0.646 -0.789", "H -3.946 -0.095 -0.568", "H 2.926 -1.892 2.619", "H -3.283 -0.105 -2.101", "H -2.383 3.205 -0.109", "H -1.502 2.996 -1.354", "H -0.506 1.877 0.432", "H -0.038 0.784 1.463", "H -0.878 -0.930 3.105", "H 0.531 -1.163 2.446"], "intermediate 1": ["O -0.249 0.291 2.249", "Si 0.214 -1.135 1.551", "O -0.650 -2.296 2.322", "O 1.795 -1.450 1.800", "O -0.186 -1.032 0.005", "B 0.047 -0.408 -1.277", "O 0.053 1.149 -1.101", "O 1.349 -0.676 -1.867", "O -1.077 -0.753 -2.123", "N -3.301 -0.362 -0.521", "O -1.839 1.788 0.636", "O 2.180 2.160 -0.020", "O 3.330 -0.296 -0.103", "H -0.085 0.430 3.193", "H -0.415 -3.223 2.169", "H 2.450 -1.058 1.168", "H 0.905 1.551 -0.708", "H 1.378 -1.575 -2.224", "H -1.010 -0.358 -3.004", "H -2.991 0.480 0.005", "H -3.408 -1.151 0.125", "H -4.196 -0.180 -0.986", "H -2.552 -0.578 -1.227", "H -1.347 1.394 1.396", "H -0.702 1.473 -0.524", "H -2.028 2.709 0.868", "H 2.791 1.383 0.001", "H 2.618 2.821 -0.579", "H 4.213 -0.595 -0.367", "H 2.713 -0.502 -0.857"], "saddle 2": ["O 2.884 1.500 1.041", "Si 2.315 0.245 0.158", "O 2.117 0.858 -1.360", "O 3.363 -1.012 0.190", "O 0.856 -0.243 0.669", "B 0.265 -1.596 0.580", "O 1.281 -2.561 0.981", "O -0.968 -1.691 1.356", "O -3.022 -0.156 0.559", "N -1.012 1.859 0.933", "O -0.337 2.027 -1.869", "O -0.112 -1.795 -0.877", "O -1.730 -0.228 -1.759", "H 3.184 1.332 1.947", "H 2.876 1.262 -1.809", "H 2.895 -1.846 0.428", "H 0.970 -3.475 0.926", "H -0.784 -1.660 2.306", "H -2.359 -0.798 0.936", "H -3.900 -0.537 0.707", "H -0.314 1.089 1.027", "H -1.954 1.438 0.985", "H -0.880 2.274 -0.005", "H -0.887 2.565 1.665", "H -0.362 2.610 -2.642", "H 0.590 1.700 -1.794", "H -0.415 -2.698 -1.063", "H -1.261 0.651 -1.872", "H -2.362 -0.123 -0.990", "H -0.936 -0.992 -1.353"], "intermediate 2": ["O 2.808 1.392 1.233", "Si 2.279 0.158 0.296", "O 2.188 0.800 -1.222", "O 3.306 -1.114 0.372", "O 0.785 -0.318 0.694", "B 0.148 -1.662 0.516", "O 1.146 -2.653 0.926", "O -1.102 -1.718 1.274", "O -3.064 -0.111 0.404", "N -1.005 1.825 0.993", "O -0.217 2.027 -1.801", "O -0.262 -1.873 -0.904", "O -1.726 -0.095 -1.823", "H 3.043 1.209 2.155", "H 2.983 1.183 -1.623", "H 2.800 -1.944 0.543", "H 0.854 -3.555 0.734", "H -0.934 -1.590 2.218", "H -2.434 -0.781 0.795", "H -3.954 -0.490 0.463", "H -0.349 1.012 1.047", "H -1.970 1.457 0.999", "H -0.831 2.296 0.090", "H -0.860 2.472 1.773", "H 0.698 1.671 -1.697", "H -0.200 2.606 -2.578", "H 0.490 -2.094 -1.472", "H -1.184 0.761 -1.869", "H -2.375 -0.010 -1.048", "H -1.059 -0.863 -1.487"], "saddle 3": ["O -1.574 -3.092 -0.836", "Si -1.540 -1.492 -1.159", "O -1.805 -1.174 -2.734", "O -2.651 -0.819 -0.163", "O -0.093 -0.816 -0.753", "B 0.641 0.401 -1.523", "O -0.070 1.618 -1.214", "O 0.556 0.110 -2.944", "O 1.965 0.471 -0.962", "N -1.435 1.425 1.206", "O 2.467 2.029 1.207", "O 0.976 -1.493 1.307", "O 0.827 0.639 2.783", "H -1.097 -3.703 -1.419", "H -1.047 -0.674 -3.130", "H -3.541 -1.196 -0.089", "H -0.678 1.873 -1.922", "H 1.201 -0.559 -3.216", "H 2.334 1.465 0.401", "H 2.448 -0.366 -1.012", "H -0.920 1.635 0.316", "H -1.976 2.239 1.512", "H -0.746 1.160 1.935", "H -2.068 0.634 1.007", "H 0.915 -0.724 1.964", "H 3.415 1.978 1.402", "H 0.439 -1.159 0.286", "H 0.496 -2.243 1.699", "H 1.506 1.211 2.326", "H 1.055 0.621 3.725"], "the products' complex": ["O -0.260 0.502 -1.657", "Si -0.278 1.915 -0.813", "O 0.358 3.155 -1.664", "O -1.814 2.356 -0.537", "O 0.602 1.708 0.561", "B 3.158 -0.498 -0.513", "O 4.350 -1.113 -0.786", "O 3.084 0.577 0.314", "O -3.081 0.454 0.931", "N -0.065 -2.006 0.800", "O -2.230 -1.333 -0.946", "O -0.765 0.261 2.371", "O 2.007 -1.010 -1.099", "H 0.540 -0.062 -1.542", "H 1.234 3.060 -2.065", "H -2.377 1.745 0.004", "H 5.106 -0.697 -0.345", "H 2.184 0.968 0.420", "H -2.985 -0.287 0.283", "H -4.016 0.487 1.183", "H -0.221 -1.285 1.534", "H 0.093 -2.924 1.225", "H -0.903 -2.025 0.186", "H 0.162 1.206 1.301", "H -2.728 -1.784 -1.644", "H -1.626 -0.699 -1.397", "H -1.699 0.346 2.062", "H -0.763 0.465 3.319", "H 0.750 -1.736 0.224", "H 2.180 -1.744 -1.710"], "saddle 4": ["O -1.650 2.126 0.192", "Si -1.484 0.791 1.124", "O -1.635 1.246 2.682", "O -2.598 -0.354 0.802", "O -0.014 0.143 0.759", "B 1.393 0.849 0.732", "O 1.272 2.156 1.327", "O 2.340 -0.034 1.408", "O 2.681 -2.390 0.203", "N -0.490 1.130 -2.336", "O -1.962 -1.289 -1.712", "O 1.711 0.928 -0.684", "O 0.136 -2.160 0.031", "H -2.458 2.654 0.271", "H -1.681 0.570 3.374", "H -2.554 -0.753 -0.100", "H 1.322 2.128 2.292", "H 2.166 -0.112 2.357", "H 1.141 -2.367 0.024", "H 3.156 -2.267 -0.634", "H -0.310 1.398 -3.308", "H -1.001 0.227 -2.300", "H -1.068 1.842 -1.872", "H 0.411 1.052 -1.795", "H -1.256 -1.903 -1.432", "H -2.532 -1.791 -2.314", "H 2.697 -1.500 0.657", "H 2.498 1.467 -0.844", "H 0.041 -1.036 0.410", "H -0.271 -2.752 0.687"]}, "run_times": ["search by a learned potential (OrbMol-v2) plus a model of solvation (30 atoms): 600 s on 32 vCPUs (AMD EPYC).", "convergence of saddles, with the descents to their ends, by B3LYP-D4 in C-PCM water, in PySCF, 6 runs (30 atoms): 488 to 1,183 s each on 8 vCPUs (AMD EPYC).", "relaxation of the lowest candidates by B3LYP-D4 in C-PCM water, in PySCF, 4 runs (30 atoms): 330 to 545 s each on 8 vCPUs (AMD EPYC).", "vibrations by B3LYP-D4 in C-PCM water, in PySCF, 8 runs (30 atoms): 624 to 1,080 s each on 32 vCPUs (AMD EPYC, Intel Xeon).", "def2-TZVPD single points in PySCF, in four functionals in SMD water, and in ωB97M-V also in C-PCM and a vacuum, 11 runs (30 atoms): 532 to 752 s each on 8 vCPUs (AMD EPYC, Intel Xeon).", "search by a learned potential (OrbMol-v2) plus a model of solvation, 2 runs (13 to 17 atoms): 172 to 461 s each on 16 vCPUs (AMD EPYC, Intel Xeon).", "relaxation of the lowest candidates by B3LYP-D4 in C-PCM water, in PySCF, 5 runs (3 to 17 atoms): 17 to 233 s each on 4 vCPUs (AMD EPYC).", "vibrations by B3LYP-D4 in C-PCM water, in PySCF (13 atoms): 165 s on 16 vCPUs (AMD EPYC).", "vibrations by B3LYP-D4 in C-PCM water, in PySCF, 4 runs (3 to 17 atoms): 7 to 412 s each on 4 vCPUs (AMD EPYC).", "search by a learned potential (OrbMol-v2) plus a model of solvation, 3 runs (3 to 9 atoms): 10 to 208 s each on 4 vCPUs (AMD EPYC).", "def2-TZVPD single points in PySCF, in four functionals in SMD water, and in ωB97M-V also in C-PCM and a vacuum, 5 runs (3 to 17 atoms): 18 to 279 s each on 4 vCPUs (AMD EPYC, Intel Xeon)."]}